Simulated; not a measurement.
{"formula": "Ag2HgGeSe2S2", "space_group": "C2", "property": "effective masses", "method": {"name": "r²SCAN+rVV10 without spin–orbit coupling or phonons, as the bare bands' conductivity masses, averaged over each edge's carriers at 300 K", "program": "The DFT code and BoltzTraP2 26.3.1"}, "notes": ["A carrier's mass is the harmonic mean over directions.", "The distance to the next band is the least at one k-point, among the states within 0.1 eV of the edge.", "Spin–orbit coupling on its heavy atoms can change the masses markedly.", "The remaining notes are on the crystal's structure and ground state.", "r²SCAN+rVV10 puts Cu's and Ag's filled d levels too high, so such a compound's gap is typically 0.6 to 1.1 eV too narrow, and can close."], "caution": "Some of these results are doubtful; see the notes after them.", "structure": {"cell": {"a": 12.978, "b": 5.687, "c": 5.764, "beta": 115.45}, "sites": [["Ag", "4c", 0.2427, 0, 0.2915], ["Hg", "2a", 0, 0.3998, 0], ["Ge", "2b", 0, 0.9313, 0.5], ["Se", "4c", 0.1313, 0.1796, 0.829], ["S", "4c", 0.1072, 0.7241, 0.3598]], "relaxed_in": "r²SCAN+rVV10", "starting_structure": "a calculated one from the Open Quantum Materials Database"}, "values": {"electron_mass_mₑ": 0.14, "electron_masses_by_direction_mₑ": {"at 8° from the normal to the ab plane": 0.12, "along b": 0.14, "at 8° from a": 0.18}, "electron_density_of_states_mass_mₑ": 0.13, "effective_density_of_conduction_states_at_300_K_per_cm3": 1.2e+18, "conduction_bottom_at": "Γ", "distance_to_the_next_conduction_band_eV": 1.93, "hole_mass_mₑ": 1.1, "hole_masses_by_direction_mₑ": {"at 25° from the normal to the ab plane": 0.95, "along b": 1.1, "at 7° from [10−1]": 1.6}, "hole_density_of_states_mass_mₑ": 1.9, "effective_density_of_valence_states_at_300_K_per_cm3": 6.4e+19, "valence_top_at": "Γ", "distance_to_the_next_valence_band_eV": 0.03}, "ground_state": {"method": "r²SCAN+rVV10", "program": "dft", "energy_above_hull_meV_per_atom": 21, "magnetic_order": "none"}, "notes_on_the_results": {"notes": ["The gap of these bands, 0.51 eV, is well under HSE06's with spin–orbit coupling, 1.04, so a light band's mass is probably too light.", "The remaining notes are on the crystal's structure and ground state.", "The crystal's relaxation moved far from the starting structure."], "on_the_method": {"known_error": "These bands' gap is far from HSE06's, which our tests don't cover, and a light band's mass can then be off by a factor of two or more."}}, "run_times": {"this_property": ["r²SCAN+rVV10 single point with band energies, 5 runs (8 atoms, 128 k-points): from 11 s to 22 s (both of those: bands at 320 k-points) on 16 vCPUs (AMD EPYC), summing to 83 s.", "BoltzTraP2, band interpolation and Boltzmann transport (8 atoms, 4 bands, 621 irreducible k-points): 7 s on 4 vCPUs (AMD EPYC).", "Together these used 23 vCPU-minutes."]}}